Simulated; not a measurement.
{"material": "amorphous Ga₃₀As₆Te₆₄", "nominal_atomic_percent": {"As": 6.0, "Ga": 30.0, "Te": 64.0}, "how_its_cells_were_made": "A learned potential (a NEP) cooled 6 melts of about 100 atoms (starting temperature 1200 K) at 0.7 K/ps, under 0.3 GPa, and another, PET-MAD, annealed them. VASP, in r²SCAN+rVV10 without spin, then relaxed each glass's atoms and volume at 0 K. The melts were cooled under a load, which was chosen to bring six trial glasses near their measured densities. So fast a quench leaves more disorder than a real glass has, and the composition may really crystallise or unmix.", "cells": 6, "density": {"method": "The volume that VASP's r²SCAN+rVV10 gave after the learned potential's quench.", "known_error": "It was about 4% under the measured density in 32 chalcogenide glasses and films.", "g_per_cm3": 5.38}, "thermal_conductivity": {"method": "Calculated by the harmonic theory of Allen and Feldman, in r²SCAN+rVV10 without spin, by our plane-wave PAW DFT code. That relaxed each cell's atoms again at its volume, to 0.003 eV/Å, and found its force constants by perturbation theory, at 420 eV and Γ. They were interpolated to 4×4×4 wavevectors, with the long-ranged forces of the Born charges. Those forces are left out in cells 1, 4, 5 and 6, and the levels there are smeared by 0.05 eV. A mode's diffusivity sums its couplings to the others by the heat flux, and we gave that sum's delta function a Gaussian's standard deviation of 0.32 to 0.33 meV, which is four spacings of the lower half of the modes. The modes have Bose–Einstein statistics, and the structure is frozen at every temperature. Anharmonicity, the long free paths of sound waves, any electrons' heat and a film's interfaces are left out.", "known_error": "It usually reads low, and it failed its check on changes. For about 35 chalcogenide glasses and films at room temperature, it gave a median of about 0.75 of the measured value, and 0.6 to 1.15 for eight in ten. Most bulk selenides read about 0.7, as did Ge₂Sb₂Te₅, the best-measured film, while one laboratory's films and two Te-rich glasses mostly read high. It followed the changes among bulk Ge–Ga–Se glasses, but among like tellurides it did worse than assuming none. Other temperatures are unchecked, and many such glasses soften or crystallise below 600 K.", "numerical_tests": "In tests on about ten chalcogenide cells, another k-point moved the value at 300 K by up to 4%, and the recommended 500 eV by about 1% at most. Leaving out the Born charges' forces lowered it by 2 to 6%. VASP's force constants, with our own sum, gave 7% more in one cell. Twice the atoms moved GeSe₂'s by −1 ± 3%.", "at_300_k_w_per_m_k": 0.143, "its_standard_error_over_the_cells": 0.002, "by_cell_at_300_k_w_per_m_k": {"1": 0.142, "2": 0.152, "3": 0.143, "4": 0.143, "5": 0.144, "6": 0.136}, "thermal_diffusivity_at_300_k_mm2_per_s": 0.118, "by_temperature_w_per_m_k": {"100 K": 0.133, "150 K": 0.139, "200 K": 0.141, "250 K": 0.143, "300 K": 0.143, "400 K": 0.144, "500 K": 0.144, "600 K": 0.144}, "notes_on_the_results": {"cautions": ["Cell 1: Its response to a field was very uneven, or off by over 10% by the program's estimate, so it was run again without the field."]}}, "minimum_thermal_conductivity": {"method": "Cahill and Pohl's formula, for comparison, with the speeds of sound from Voigt's averages of VASP's r²SCAN+rVV10 elastic constants. For those a learned potential proposed how the ions follow a strain.", "known_error": "It reads high. For about 35 chalcogenides, the value at 300 K was a median 1.3 times the measured one, and 1.1 to 2.1 for eight in ten. Such cells' Young's moduli average about 14% under the measured ones, so the speeds are probably a little low.", "longitudinal_and_transverse_speeds_km_per_s": [2.47, 1.39], "at_300_k_w_per_m_k": 0.28, "at_high_temperature_w_per_m_k": 0.28}, "thermodynamics": {"method": "Our harmonic sums over the same r²SCAN+rVV10 modes of our DFT code, at constant volume.", "known_error": "They weren't checked against measurements. They leave out anharmonicity, expansion, the glass transition and the configurational entropy.", "heat_capacity_j_per_g_k": {"100 K": 0.18, "150 K": 0.205, "200 K": 0.216, "250 K": 0.222, "300 K": 0.225, "400 K": 0.229, "500 K": 0.23, "600 K": 0.231}, "vibrational_entropy_at_300_k_j_per_k_and_mole_of_atoms": 45.1, "zero_point_energy_mev_per_atom": 21.6}, "vibrations": {"method": "Our sums over the same harmonic r²SCAN+rVV10 modes and Allen–Feldman diffusivities of our DFT code, with the cells pooled. A participation ratio is 1 where all atoms share a mode's energy equally.", "known_error": "They weren't checked against measurements. In four cells of various glasses, VASP's wavenumbers agreed within about 5 cm⁻¹ (root mean square). So small a cell describes the lowest band poorly, and overstates a localised mode's participation ratio.", "columns": ["per cent of the modes", "their mean diffusivity in mm²/s", "per cent of the conductivity at 300 K", "their mean participation ratio at Γ", "per cent of the infrared intensity at Γ, by the Born charges of cells 2 and 3"], "by_wavenumber_per_cm": {"0 to 20": [2.0, 0.606, 10.5, 0.28, 0.4], "20 to 40": [9.5, 0.3, 25.0, 0.43, 3.2], "40 to 60": [14.7, 0.208, 26.6, 0.48, 5.1], "60 to 80": [15.0, 0.152, 19.7, 0.49, 4.9], "80 to 100": [9.1, 0.092, 7.2, 0.37, 4.8], "100 to 120": [5.9, 0.039, 2.0, 0.2, 7.7], "120 to 140": [7.5, 0.038, 2.4, 0.21, 6.0], "140 to 160": [4.5, 0.013, 0.5, 0.1, 7.2], "160 to 180": [7.4, 0.025, 1.5, 0.14, 16.7], "180 to 200": [8.2, 0.028, 1.9, 0.15, 15.2], "200 to 220": [7.8, 0.029, 1.8, 0.15, 15.5], "220 to 240": [6.2, 0.016, 0.8, 0.09, 9.6], "240 to 260": [2.1, 0.004, 0.1, 0.03, 3.6], "260 to 280": [0.1, 0.001, 0.0, 0.03, 0.0]}}, "run_times": ["r²SCAN+rVV10 relaxation, perturbation theory with a field and Allen–Feldman sums in our DFT code, 3 runs (100 atoms): 4,305 to 4,712 s each on 16 vCPUs (AMD EPYC).", "r²SCAN+rVV10 relaxation, perturbation theory and Allen–Feldman sums in our DFT code, 4 runs (100 atoms): 2,731 to 4,083 s each on 16 vCPUs (AMD EPYC)."]}